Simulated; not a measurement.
{"material": "amorphous Si₉₁Mg₉ oxynitride with 14% N", "family": "silicate glasses and oxynitrides", "design": {"base": "Si", "second": "Mg", "second_percent": 9, "third": null, "third_percent": 0, "fourth": null, "fourth_percent": 0, "nitrogen": 14}, "nominal_atomic_percent": {"Mg": 3.23, "N": 8.97, "O": 55.12, "Si": 32.67}, "method": "One cell of this glass, which learned potentials quenched from the melt and DFT then relaxed. One cell's values scatter about the glass's. Springs kept the hot anions from pairing. So fast a quench leaves more disorder than a real glass has, and the composition may really crystallise or unmix. VASP then calculated the cells in r²SCAN+rVV10 at one k-point, without spin. A cell counts as relaxed if no force is over 0.15 eV/Å. A learned potential proposes how the ions follow a strain or a field, and directions in which it slides are pinned. That can leave one cell's modulus a fifth too high. The moduli are Voigt's averages, an upper bound. Neighbours are counted within 1.32 times the cation's usual distance to its three nearest anions, and their means are over the cations. The mean bond length averages each kind of bond's median. The formation energy is from the elements' crystals and molecules, whose runs had their own cutoff and k-meshes, with no correction. The electrons' responses are plain r²SCAN's. The spectrum is of independent electrons on a finer mesh, with the empty bands raised by HSE06's shift. Tauc's line is fitted where α is 30,000 to 200,000 per cm, and no gap is given where it ends well below the cells' lowest transitions. The index is at 633 nm, from ε∞ in a finite field, with that spectrum's dispersion.", "check_against_measurements": {"summary": "Against measurements on dense films and bulk glasses of oxides and oxynitrides, this method's mean error, and its root-mean-square error in a change, were: density 1% low and 5% (45 cases); Young's modulus 18% low and 21% (29 cases); index 1% high and 3% (34 cases); dielectric constant κ 3% low and 37% (76 cases); Tauc gap 13% low and 23% (31 cases, and 1 with no value). Over amorphous materials of all sorts, they were 1% high and 2% for 50 bond lengths, and 1% high and 13% for 53 coordination numbers. No formation energy or thermal conductivity was compared.", "properties": {"density": {"bar": "met", "least_change_taken_as_resolved": "12%"}, "Young's modulus": {"bar": "missed, with an error in a change of 21% (23% among films), against a bar of 11% and 64% for predicting no change", "least_change_taken_as_resolved": "26%"}, "refractive index": {"bar": "missed, with an error in a change of 4.1% among films, against a bar of 3.5% and 19% for predicting no change", "least_change_taken_as_resolved": "7%"}, "dielectric constant κ": {"bar": "missed, with an error in a change of 37% (45% among films), against a bar of 15% and 90% for predicting no change", "least_change_taken_as_resolved": "45%"}, "Tauc gap": {"bar": "missed, with an error in a change of 23%, against a bar of 9% and 39% for predicting no change", "least_change_taken_as_resolved": "26%"}, "mean bond length": {"bar": "missed, with an error in a change of 2.7% among films, against a bar of 2% and 22% for predicting no change", "least_change_taken_as_resolved": "4%"}, "mean coordination number": {"bar": "missed, with an error in a change of 13% (15% among films), against a bar of 10% and 69% for predicting no change", "least_change_taken_as_resolved": "17%"}}}, "atoms_in_the_cell": {"Mg": 3, "N": 8, "O": 53, "Si": 31}, "density_g_per_cm3": 2.332, "youngs_modulus_gpa": 81.448, "mean_coordination": 3.941, "mean_bond_length_angstrom": 1.667, "formation_energy_ev_per_atom": -2.65, "static_dielectric_constant": 4.751, "refractive_index": 1.535, "tauc_gap_ev": 6.46, "bulk_modulus_gpa": 51.848, "shear_modulus_gpa": 32.89, "electronic_dielectric_constant": 2.324, "hse06_gap_between_levels_at_gamma_ev": 5.635, "failures": [], "structure_from_the_learned_potential": {"cubic_cell_side_angstrom": 11.081, "positions_angstrom": {"Mg": [[7.849, 6.748, 2.462], [7.809, 2.39, 1.127], [4.489, 2.355, 10.922]], "N": [[0.34, 10.869, 8.37], [1.471, 1.324, 6.05], [8.014, 8.932, 2.099], [9.632, 7.219, 3.349], [10.2, 4.564, 4.044], [8.329, 7.21, 10.911], [2.259, 9.88, 7.256], [6.498, 7.759, 8.55]], "O": [[2.737, 2.146, 0.512], [11.027, 10.303, 5.701], [1.105, 6.032, 2.767], [4.673, 9.585, 8.021], [2.825, 9.18, 2.827], [3.157, 1.921, 3.932], [6.596, 9.578, 6.47], [1.061, 6.129, 5.289], [0.609, 3.678, 5.996], [0.707, 6.654, 8.505], [2.253, 6.113, 10.59], [9.89, 5.34, 9.713], [0.718, 2.502, 3.42], [6.901, 10.62, 4.202], [9.435, 10.177, 3.802], [5.044, 2.617, 8.025], [5.438, 8.604, 3.222], [9.005, 9.807, 10.597], [4.95, 0.539, 10.592], [3.868, 4.055, 9.82], [11.076, 7.314, 10.967], [9.242, 2.641, 2.293], [3.343, 7.04, 4.077], [9.894, 5.48, 1.391], [7.483, 0.716, 11.081], [1.847, 8.681, 9.731], [4.679, 3.093, 5.608], [6.554, 1.275, 6.208], [7.059, 5.506, 9.111], [8.682, 11.026, 6.169], [9.255, 1.128, 9.241], [2.876, 4.535, 4.219], [1.736, 10.793, 1.118], [2.629, 3.519, 7.555], [10.087, 5.428, 6.843], [0.114, 9.163, 2.313], [5.959, 10.892, 1.93], [2.52, 0.134, 9.803], [7.225, 10.478, 8.766], [0.313, 2.472, 8.295], [0.358, 1.3, 10.669], [6.075, 3.213, 0.769], [4.731, 6.5, 10.089], [9.14, 7.283, 8.302], [6.594, 5.486, 2.116], [4.139, 5.015, 1.131], [4.735, 5.34, 7.75], [6.48, 9.339, 11.054], [4.153, 0.57, 6.479], [1.359, 0.0, 3.713], [4.0, 9.31, 5.288], [5.065, 3.572, 3.103], [9.831, 1.629, 4.658]], "Si": [[1.644, 1.481, 4.278], [1.807, 10.085, 8.916], [7.991, 8.821, 0.364], [2.132, 5.961, 4.05], [10.969, 5.009, 5.534], [5.629, 6.27, 8.768], [7.147, 10.916, 5.765], [4.054, 3.902, 8.183], [7.856, 6.951, 9.228], [5.536, 4.384, 1.781], [9.71, 8.841, 2.946], [9.83, 6.287, 11.07], [1.901, 0.912, 0.049], [1.304, 2.718, 7.035], [6.583, 9.744, 2.895], [10.28, 6.12, 8.276], [1.486, 10.039, 2.484], [10.195, 2.828, 3.544], [3.699, 5.439, 10.739], [9.81, 0.05, 5.032], [6.045, 10.905, 0.315], [10.889, 1.186, 9.163], [1.254, 7.213, 9.946], [10.537, 5.861, 2.909], [3.928, 3.316, 4.179], [3.897, 8.551, 3.856], [0.981, 10.9, 6.756], [5.105, 1.86, 6.564], [6.276, 9.351, 8.041], [8.3, 11.069, 9.828], [3.826, 10.076, 6.709]]}}, "structure_relaxed_by_dft": {"cubic_cell_side_angstrom": 11.066, "positions_angstrom": {"Mg": [[7.757, 6.806, 2.596], [7.799, 2.383, 1.105], [4.481, 2.353, 10.91]], "N": [[0.319, 10.86, 8.356], [1.458, 1.315, 6.039], [8.0, 8.934, 2.098], [9.618, 7.206, 3.326], [10.192, 4.552, 4.032], [8.325, 7.2, 10.88], [2.246, 9.863, 7.249], [6.498, 7.74, 8.527]], "O": [[2.732, 2.158, 0.516], [11.012, 10.27, 5.678], [1.106, 6.021, 2.75], [4.658, 9.553, 8.01], [2.854, 9.17, 2.789], [3.159, 1.919, 3.918], [6.577, 9.56, 6.45], [1.061, 6.138, 5.271], [0.655, 3.685, 5.961], [0.724, 6.647, 8.499], [2.261, 6.123, 10.593], [9.876, 5.333, 9.688], [0.711, 2.474, 3.403], [6.89, 10.631, 4.19], [9.426, 10.171, 3.772], [5.042, 2.615, 8.038], [5.455, 8.579, 3.229], [8.985, 9.794, 10.585], [4.924, 0.537, 10.563], [3.867, 4.058, 9.83], [11.054, 7.307, 10.954], [9.219, 2.629, 2.286], [3.348, 7.031, 4.059], [9.916, 5.439, 1.369], [7.454, 0.705, 0.008], [1.848, 8.686, 9.734], [4.662, 3.086, 5.616], [6.551, 1.275, 6.218], [7.065, 5.489, 9.094], [8.675, 10.989, 6.159], [9.22, 1.142, 9.237], [2.88, 4.531, 4.214], [1.719, 10.785, 1.101], [2.622, 3.498, 7.573], [10.091, 5.402, 6.833], [0.137, 9.136, 2.316], [5.914, 10.871, 1.923], [2.501, 0.163, 9.772], [7.203, 10.462, 8.75], [0.282, 2.476, 8.263], [0.344, 1.317, 10.65], [6.062, 3.209, 0.767], [4.75, 6.487, 10.102], [9.145, 7.28, 8.269], [6.612, 5.478, 2.118], [4.138, 5.015, 1.162], [4.716, 5.34, 7.751], [6.459, 9.314, 11.039], [4.147, 0.567, 6.487], [1.385, 11.048, 3.711], [3.984, 9.31, 5.266], [5.091, 3.569, 3.122], [9.809, 1.628, 4.658]], "Si": [[1.648, 1.469, 4.272], [1.789, 10.08, 8.902], [7.972, 8.796, 0.361], [2.133, 5.953, 4.033], [10.965, 5.002, 5.516], [5.631, 6.257, 8.767], [7.136, 10.903, 5.759], [4.044, 3.9, 8.193], [7.863, 6.94, 9.202], [5.541, 4.379, 1.791], [9.712, 8.827, 2.932], [9.811, 6.271, 11.055], [1.889, 0.928, 0.045], [1.299, 2.712, 7.021], [6.577, 9.747, 2.888], [10.283, 6.111, 8.257], [1.503, 10.022, 2.468], [10.178, 2.819, 3.535], [3.702, 5.442, 10.752], [9.797, 0.045, 5.016], [6.012, 10.879, 0.305], [10.854, 1.196, 9.146], [1.256, 7.214, 9.945], [10.519, 5.841, 2.883], [3.931, 3.311, 4.177], [3.902, 8.54, 3.843], [0.966, 10.873, 6.744], [5.098, 1.858, 6.576], [6.26, 9.329, 8.025], [8.276, 11.055, 9.815], [3.81, 10.057, 6.702]]}}, "run_times": ["melt and quench on the learned potential PET-MAD-S 1.6 (with VASP's single points, to correct its pressure), 6 runs (95 to 105 atoms): 3,363 to 9,855 s each on 4 vCPUs (AMD EPYC, Intel Xeon).", "r²SCAN+rVV10 relaxation in VASP, 6 runs (95 to 105 atoms): 232 to 525 s each on 16 vCPUs (AMD EPYC, Intel Xeon).", "r²SCAN response to a field in VASP, 4 runs (95 to 105 atoms): 604 to 1,524 s each on 16 vCPUs (AMD EPYC, Intel Xeon).", "r²SCAN response to a field in VASP (again, by damped steps, as the Born charges had missed their sum rule), 3 runs (95 to 103 atoms): 1,316 to 1,621 s each on 16 vCPUs (Intel Xeon).", "r²SCAN+rVV10 force constants in VASP, 4 runs (95 to 105 atoms): 512 to 694 s each on 16 vCPUs (Intel Xeon).", "r²SCAN+rVV10 elastic constants in VASP, 6 runs (95 to 105 atoms): 519 to 997 s each on 16 vCPUs (AMD EPYC, Intel Xeon).", "HSE06 levels in VASP, 4 runs (95 to 105 atoms): 119 to 170 s each on 16 vCPUs (AMD EPYC).", "r²SCAN optical spectrum in VASP, 4 runs (95 to 105 atoms): 492 to 1,409 s each on 16 vCPUs (AMD EPYC, Intel Xeon)."]}